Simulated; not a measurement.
{"fragment": "CNC(CH2)NC", "formula": "C4H2N2", "face": "Co(0001)", "about": "Part of a network of reactions for the thermal atomic layer deposition of Co on itself. The slab was cut from the crystal at rev-vdW-DF2's lattice (a = 2.478, c = 4.003 Å), and is 6.0 Å thick, with its lowest 50% of atoms held. It's a magnet in rev-vdW-DF2, with up to 1.7 μB on an atom, and the learned potentials that proposed its structures take no spin. In rev-vdW-DF2's tests of this slab with Cl, CO and an adatom, a finer k-mesh than the energies' moved an energy of adsorption by up to 0.02 eV (1.2%), a wider cell (where the site was the same) by 0.01 eV (0.7%), and more held layers by 0.02 eV (0.9%), where the percentages are of those energies' mean size. r²SCAN+rVV10 makes the clean slab a stronger magnet than rev-vdW-DF2 does (1.80 μB an atom against 1.67), and can stand apart on it: counted from CH₄ and H₂, it puts a C atom 0.67 eV higher, against at most 0.13 on the pure metals without spin.", "method": "Plane-wave PAW DFT. rev-vdW-DF2 made the structures and vibrations, from starts that learned potentials proposed, and r²SCAN+rVV10, optB88-vdW and RPBE are single points on those structures. optB88-vdW is close kin to rev-vdW-DF2, so their agreement shows little, and RPBE has no dispersion, so it binds large fragments too weakly. A star marks what is adsorbed. Each fragment is alone in its cell on a clean face, where a film that grows is crowded and rough. Energies are electronic, with no zero-point energy unless they say so. The slab is Co64, with its lowest 32 atoms held, in a cell of 0.85 nm² by 25 Å, with a dipole correction. Its k-mesh is 2×2 shifted for structures and 3×3 shifted for energies, which are extrapolated from a Gaussian smearing of 0.2 eV. Each energy had a search for lower electronic states. rev-vdW-DF2's also tested for a magnet, and the other methods have spin only where it found one. Free molecules and solids were relaxed in rev-vdW-DF2 too, in cells and meshes of their own, and each method has one cutoff for them and the slab. Atoms count as bonded within 1.22 times the sum of their covalent radii plus 0.1 Å, and hollows of different stacking aren't told apart. Wavenumbers are with the slab held still, so by the reduced mass the stretch of a bond to one of its atoms is too low, by up to about half where that atom is much the lighter.", "search": "The learned potential PET-MAD relaxed 112 starts, which were made by docking it at random sites. It then tried 96 changes to the lowest. Another learned potential relaxed 144 more starts. DFT relaxed 5 of the proposed structures.", "known_errors": ["Against 9 binding energies of H, O and small molecules on Ru, Rh and Ir, derived from measurements, the mean absolute error was 0.33 eV (29% of the mean size) in rev-vdW-DF2, 0.49 (43%) in r²SCAN+rVV10, 0.33 (29%) in optB88-vdW and 0.29 (25%) in RPBE. In rev-vdW-DF2, all of them were too strong. RPBE's error is mostly that of NH₃ and two alkanes, which it binds too weakly or not at all. In rev-vdW-DF2, 7 differences between them of over 0.2 eV (0.61 on average) were 25% off, and 100% had the right sign. So rev-vdW-DF2 missed our pass mark (0.2 eV and 25%, with differences under 50% off and 85% right in sign). Trends between faces are barely tested. No measured case had a halogen, a precursor or a large ligand, or was on Mo or a compound.", "A random 75 early fragments were searched again, about three times as hard and from another seed. In rev-vdW-DF2 that found a state over 0.1 eV lower (3% of a mean formation energy) in 6 of them, by at most 0.8 eV. The larger ones among them had had about 50 to 65 starts on PET-MAD, where later ones have 112."], "formation_energy_eV": {"reaction": "4 CH4(g) + 2 NH3(g) → CNC(CH2)NC* + 10 H2(g)", "rev-vdW-DF2": 6.32, "r²SCAN+rVV10": 7.6, "optB88-vdW": 6.26, "RPBE": 8.05, "range": "1.79 eV, 25% of their mean size (1.34 eV without RPBE)", "signs": "agree"}, "in_rev-vdW-DF2": {"bonded": "C to 3 Co (×2)", "bonds_to_the_slab_Å": {"C1–Co(s)": [1.88, 1.92, 2.04], "C8–Co(s)": [1.88, 1.92, 2.04]}, "own_bonds_Å": {"C1–N2": 1.26, "N2–C3": 1.4, "C3–C4": 1.36, "C4–H5": 1.09, "C4–H6": 1.09, "C3–N7": 1.4, "N7–C8": 1.26}, "bader_charge_e": -0.92, "bader_charges_e": {"C1": 0.27, "N2": -1.18, "C3": 0.77, "C4": 0.01, "H5": 0.06, "H6": 0.06, "N7": -1.18, "C8": 0.27}, "work_function_eV": {"clean": 5.21, "with_it": 4.93}, "d_band_centre_of_the_bonded_atoms_when_clean_eV": -1.39, "moment_of_the_cell_μB": {"clean": 106.89, "with_it": 104.45}, "largest_move_of_a_slab_atom_Å": 0.07, "wavenumbers_cm-1": "53 140 151 154 264 278 315 328 408 411 575 622 663 668 855 856 917 1166 1353 1506 1519 1606 3095 3198", "poses_and_their_eV_above_it_on_the_structures_mesh": [["C to 3 Co (×2)", 0.0], ["C to 3 Co (×2)", 0.03], ["C to 3 Co (×2); N to 1 Co (×2); C to 1 Co", 0.13], ["C to 3 Co (×2); N to 1 Co (×2); C to 1 Co", 0.25], ["C to 3 Co (×2); N to 1 Co (×2); C to 1 Co", 0.55]], "structure_Å": "C1 0.00 0.00 1.35; N2 0.33 -0.09 2.57; C3 1.04 0.88 3.27; C4 1.25 0.76 4.60; H5 0.86 -0.10 5.13; H6 1.80 1.53 5.14; N7 1.53 1.99 2.57; C8 1.29 2.23 1.35; Co(s) -1.16 -0.73 0.06; Co(s) 1.35 -0.75 0.02; Co(s) 0.09 1.43 0.07; Co(s) 2.61 1.43 0.02; Co(s) 1.34 3.60 0.06"}, "run_times": ["a search for a fragment's poses with the learned potential PET-MAD (72 atoms): 593 s on 16 vCPUs (Intel Xeon).", "relaxations with a learned potential, and not DFT (72 atoms): 11 s on one shared H100.", "rev-vdW-DF2 relaxation of a slab, 6 runs (64 to 72 atoms): 82 to 583 s each on 16 vCPUs (AMD EPYC, Intel Xeon).", "rev-vdW-DF2 single point on a slab, with a search for lower electronic states, 3 runs (64 to 72 atoms): 125 to 504 s each on 16 vCPUs (AMD EPYC, Intel Xeon).", "r²SCAN+rVV10 single point on a slab, with a search for lower electronic states, 2 runs (64 to 72 atoms): 301 to 429 s each on 16 vCPUs (AMD EPYC).", "optB88-vdW single point on a slab, with a search for lower electronic states, 2 runs (64 to 72 atoms): 136 to 331 s each on 16 vCPUs (AMD EPYC).", "RPBE single point on a slab, with a search for lower electronic states, 2 runs (64 to 72 atoms): 103 to 187 s each on 16 vCPUs (AMD EPYC, Intel Xeon).", "rev-vdW-DF2 force constants of an adsorbate by finite differences in the DFT code, 2 runs (72 atoms): 504 to 690 s each on 16 vCPUs (AMD EPYC)."]}